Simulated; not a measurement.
{"formula": "CdZnSi2P4", "space_group": "I-4", "property": "shifts of the vibrations at Γ with pressure", "method": {"name": "harmonic modes at Γ, from force constants by perturbation theory in r²SCAN, in cells with 2% less and more volume, with the shape and atoms relaxed", "program": "The DFT code, with our own scripts for the modes and their slopes", "known_error": "In our tests on 14 insulators without moments, half of 62 measured slopes, all under 10 cm⁻¹ per GPa, were met within 0.4, and nine in ten within 1.1."}, "notes": ["A Grüneisen parameter is −d ln ν/d ln V, and a slope is that times the frequency over the bulk modulus, both at zero pressure and 0 K.", "In our tests, two codes' Grüneisen parameters differed by up to 0.15 for lines above 170 cm⁻¹, and mostly by up to 0.4 for those from 90 to 150, and none under 90 was compared. For a line near 90 cm⁻¹ that pressure softens fast, they were −5.9 and −4.4.", "Polar modes are taken at their transverse frequencies.", "The remaining notes are on the crystal's structure and ground state.", "The gap in r²SCAN is typically 20 to 30% too narrow, by our tests."], "values": {"highest_mode_slope_cm-1_per_GPa": 8.0, "highest_mode_gruneisen_parameter": 1.44, "least_gruneisen_parameter_of_modes_from_50_cm-1": -0.8, "modes": [{"frequency_cm-1": 86, "symmetry": "E", "allowed_in": "Raman and infrared", "gruneisen_parameter": -0.8, "slope_cm-1_per_GPa": -0.7, "kinetic_energy_and_motion": "Cd 44%, Zn 33%, P 19%"}, {"frequency_cm-1": 105, "symmetry": "B", "allowed_in": "Raman and infrared", "gruneisen_parameter": 0.6, "slope_cm-1_per_GPa": 0.7, "kinetic_energy_and_motion": "Cd 58%, Zn 19%"}, {"frequency_cm-1": 136, "symmetry": "B", "allowed_in": "Raman and infrared", "gruneisen_parameter": 0.5, "slope_cm-1_per_GPa": 0.8, "kinetic_energy_and_motion": "Zn 50%, Si 27%, P 21%"}, {"frequency_cm-1": 172, "symmetry": "E", "allowed_in": "Raman and infrared", "gruneisen_parameter": 0.81, "slope_cm-1_per_GPa": 1.6, "kinetic_energy_and_motion": "P 31%, Si 30%, Zn 29%"}, {"frequency_cm-1": 254, "symmetry": "E", "allowed_in": "Raman and infrared", "gruneisen_parameter": 0.75, "slope_cm-1_per_GPa": 2.2, "kinetic_energy_and_motion": "P 46%, Si 35%"}, {"frequency_cm-1": 303, "symmetry": "E", "allowed_in": "Raman and infrared", "gruneisen_parameter": 1.46, "slope_cm-1_per_GPa": 5.0, "kinetic_energy_and_motion": "P 84%; stretches Zn–P"}, {"frequency_cm-1": 312, "symmetry": "A", "allowed_in": "Raman", "gruneisen_parameter": 1.19, "slope_cm-1_per_GPa": 4.2, "kinetic_energy_and_motion": "P 100%; stretches Zn–P"}, {"frequency_cm-1": 320, "symmetry": "B", "allowed_in": "Raman and infrared", "gruneisen_parameter": 1.02, "slope_cm-1_per_GPa": 3.7, "kinetic_energy_and_motion": "P 81%; stretches Zn–P"}, {"frequency_cm-1": 324, "symmetry": "B", "allowed_in": "Raman and infrared", "gruneisen_parameter": 0.6, "slope_cm-1_per_GPa": 2.2, "kinetic_energy_and_motion": "P 62%, Si 29%"}, {"frequency_cm-1": 329, "symmetry": "A", "allowed_in": "Raman", "gruneisen_parameter": 1.19, "slope_cm-1_per_GPa": 4.5, "kinetic_energy_and_motion": "P 100%"}, {"frequency_cm-1": 383, "symmetry": "A", "allowed_in": "Raman", "gruneisen_parameter": 1.28, "slope_cm-1_per_GPa": 5.6, "kinetic_energy_and_motion": "P 100%; stretches Si–P"}, {"frequency_cm-1": 444, "symmetry": "B", "allowed_in": "Raman and infrared", "gruneisen_parameter": 1.35, "slope_cm-1_per_GPa": 6.8, "kinetic_energy_and_motion": "Si 61%, P 38%; stretches Si–P"}, {"frequency_cm-1": 449, "symmetry": "E", "allowed_in": "Raman and infrared", "gruneisen_parameter": 1.37, "slope_cm-1_per_GPa": 7.0, "kinetic_energy_and_motion": "Si 60%, P 40%; stretches Si–P"}, {"frequency_cm-1": 479, "symmetry": "E", "allowed_in": "Raman and infrared", "gruneisen_parameter": 1.32, "slope_cm-1_per_GPa": 7.2, "kinetic_energy_and_motion": "Si 55%, P 45%; stretches Si–P"}, {"frequency_cm-1": 487, "symmetry": "B", "allowed_in": "Raman and infrared", "gruneisen_parameter": 1.44, "slope_cm-1_per_GPa": 8.0, "kinetic_energy_and_motion": "P 50%, Si 50%; stretches Si–P"}], "bulk_modulus_GPa": 88, "percent_change_of_axes_for_1_percent_of_volume": {"a": 0.34, "c": 0.32}}, "structure": {"cell": {"a": 5.527, "c": 10.512}, "sites": [["Cd", "2a", 0, 0, 0], ["Zn", "2c", 0, 0.5, 0.25], ["Si", "2b", 0, 0, 0.5], ["Si", "2d", 0, 0.5, 0.75], ["P", "8g", 0.2183, 0.2385, 0.6304]], "relaxed_in": "r²SCAN", "starting_structure": "a calculated one from the Open Quantum Materials Database"}, "ground_state": {"method": "r²SCAN", "program": "dft", "energy_above_hull_meV_per_atom": 14, "magnetic_order": "none"}, "notes_on_the_results": {"notes": ["A separate calculation of its harmonic spectrum, by frozen waves, found no imaginary mode at its own wavevectors."]}, "run_times": {"this_property": ["r²SCAN relaxation in a fixed cell, 5 runs (8 atoms, 245 k-points): from 5 s (2 steps) to 8 s (3 steps) on 16 vCPUs (AMD EPYC), summing to 31 s.", "r²SCAN DFPT Γ-point phonons with their ground state, 3 runs (8 atoms, 5×5×5 k-mesh): 16 to 18 s each on 16 vCPUs (AMD EPYC), summing to 52 s.", "Together these used 22 vCPU-minutes."]}}